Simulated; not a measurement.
{"formula": "FePd3", "space_group": "Imm2", "property": "magnetocrystalline anisotropy and orbital moments", "method": {"name": "r²SCAN with spin–orbit coupling, in the projected form, by second variation, summed by tetrahedra", "program": "dft", "known_error": "On 20 ferromagnetic metals in our tests, given their measured structures and orders, it had the measured easy direction for 16 and the anisotropy constant within a factor of two for 10, but another order can reverse its sign. r²SCAN has no unique form for spins that can tilt. On 60 random magnets with small cells, in the DFT code but with smearing, older PAW data and coarser k-meshes, the spin–orbit part in its multicollinear form, which we trust less, differed from the projected form's by a median of 21%, and had the other sign for 6. In the projected form, second variation came within 10% of self-consistent runs for 56 of the 58 of those that had both."}, "notes": ["The anisotropy field is 2K/M, the magnetic hardness is √(K/μ₀M²), and the bound on the energy product is for a coercivity as large as that field.", "The anisotropy is for 0 K, and includes the dipolar energy. We haven't tested the orbital moments against measurements.", "An element's sites are numbered as they come in the structure.", "The remaining notes are on the crystal's structure and ground state.", "r²SCAN puts the magnetic metals Cr, Fe and Co too low in energy beside many of their compounds, so one that has been made can seem unstable, most of all where that element is among its competing phases.", "r²SCAN can give a metal moments that are too large, or that the real one lacks, and can choose the wrong order."], "caution": "The crystal's structure or ground state is in some doubt; see the notes after the results.", "structure": {"cell": {"a": 2.819, "b": 8.86, "c": 4.639}, "sites": [["Fe", "2a", 0, 0, 0], ["Pd", "2b", 0, 0.5, 0.024], ["Pd", "4d", 0, 0.2651, 0.6254]], "relaxed_in": "r²SCAN", "starting_structure": "a calculated one from the Alexandria database"}, "values": {"anisotropy_constant_MJ_per_m3": 0.33, "anisotropy_energy_meV_per_magnetic_atom": 0.12, "easy_axis": "a", "hard_axis": "c", "direction_is_clear_of_the_k_point_error": true, "anisotropy_field_T": 0.97, "magnetic_hardness_parameter": 0.75, "bound_on_the_energy_product_kJ_per_m3": 147, "spin_magnetisation_T": 0.86, "orbital_moments_μB": {"spins along a": {"Fe": 0.057, "Pd1": 0.031, "Pd2": 0.038}, "spins along b": {"Fe": 0.063, "Pd1": 0.04, "Pd2": 0.028}}}, "measured": ["Measured on FePd3 (Pm-3m): saturation moment per atom 1.09 μB (experimental moment per formula unit).", "Measured on FePd3 (Cu3Au type, Pm-3m): saturation moment per atom 1.09 μB (0 K, ordered state).", "Measured on FePd3 (Cu3Au type, Pm-3m): saturation moment per atom 1.1 μB (atomically ordered, low temperature)."], "ground_state": {"method": "r²SCAN", "program": "dft", "energy_above_hull_meV_per_atom": 57, "magnetic_order": "ferromagnetic"}, "notes_on_the_results": {"notes": ["Spin–orbit coupling is added to the collinear state by second variation. In r²SCAN the spin moments within atomic spheres are Fe 3.48, Pd1 0.30, Pd2 0.31 μB. The magnetic atoms are taken to be those of Fe.", "The easiest direction is a. Spins along b cost 0.120 meV per magnetic atom more, and along c, the hardest, 0.228. The barrier between the first two is K = 0.332 MJ/m³, to within about 0.058 from the k-points and how they are summed.", "In meV per magnetic atom, the energy along b less that along a is made of +0.082 from spin–orbit coupling in second variation with smearing, −0.020 from removing the smearing and +0.058 from the dipolar fields between the atoms (without a sample's shape). Half the change in each element's spin–orbit energy is Fe +0.060, Pd +0.028. That splits what two elements cause together equally between them, and would add up to the first part if second order were exact.", "Orbital moments are means over a site's atoms, projected on orthogonalised (Löwdin) atomic orbitals, in second variation, and positive where parallel to the atom's spin.", "The dipolar part is summed over the spin density of the run without spin–orbit coupling. It leaves out each atom's field on itself, taking an atom to be all the points that lie nearest to it. With touching spheres as the atoms, it would be +0.057 meV per magnetic atom, in place of +0.058.", "In its projected form, r²SCAN sees the spin density only along the direction that is being tested, so a tilt of the spins away from that direction has no exchange field.", "The finest k-mesh has 26,244 points. The directions' energies are summed on it by tetrahedra, which have no smearing but converge more slowly with the k-mesh. The density, the spin and orbital moments and the elements' shares have a Gaussian smearing of 0.1 eV. The PAW data and the cutoff, of 561 eV, are the defaults of the DFT code.", "The remaining notes are on the crystal's structure and ground state.", "Another structure of this formula, one from the Materials Project in space group Pm-3m, lies 55 meV per atom below the crystal."]}, "run_times": {"this_property": ["r²SCAN single point (4 atoms, 972 k-points, spin-polarised): 36 s on 4 vCPUs (Intel Xeon).", "NumPy and SciPy, dipolar sum over the spin density: 2 s on 4 vCPUs (Intel Xeon).", "r²SCAN single point with force-theorem magnetic anisotropy, continued from the converged state, 2 runs (4 atoms, 972 k-points, spin-polarised): 4.7 min (7,776-point k-mesh for the non-self-consistent bands) and 13 min (26,244-point k-mesh for the non-self-consistent bands) on 4 vCPUs (Intel Xeon).", "Together these used 73 vCPU-minutes."]}}